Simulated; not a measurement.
{"film": "amorphous In–Ga–Zn oxide (In:Ga:Zn = 3:2:1)", "defect": "one added H", "method": "Plane-wave PAW DFT in VASP 6.6.1, with the potentials In_d, Ga_d_GW, Zn, O and H, at 450 eV, in a periodic amorphous cell of about 72 metal atoms, made self-consistent at the one k-point (¼, ¼, ¼). Each run begins with a rough one in PBEsol, which in a charged cell gives a BRMIX warning, as it starts from neutral atoms. Every run is a single point at a structure that r²SCAN relaxed in our DFT code, in a cell that a learned potential had quenched. A defect's structure is a minimum from a search about one site. It needn't be the lowest there, nor its charge the stable one. The cell has one defect for about 100 O, and a uniform background cancels any charge. Its O are matched to the perfect film's by the least movement, which also names any vacant site, and a distance from the defect is from the nearest of that site and its H. r²SCAN and LAK are meta-GGAs, and HSE06 is a screened hybrid. A quadrupole coupling, as NMR sees it, is C_Q = eQV_zz/h, where V_zz is the largest principal value in size of the electric field gradient at the nucleus, with the atoms at rest and no spin. η is that tensor's asymmetry, from 0 to 1, and near 1 the sign of C_Q means little. Q is 2.85783 for ²H, −25.58 for ¹⁷O, 772 for ¹¹⁵In, 107 for ⁷¹Ga and 122 for ⁶⁷Zn, in mb (Pyykkö, Mol. Phys. 116, 1328, 2018), the last good to 8%. The cores are frozen, so their polarisation is left out. The atoms described are any H, any hydroxyl's O, the nearest metal to any H on metal and, where electrons are trapped, the nearby metal or pair of metals whose spheres gain most s electrons in r²SCAN. Beside an H, those must also match the metals that hold the electrons in our DFT code. If that leaves no O or no metal, the most changed one is added, which is that within 4 Å whose 1s level the defect moves most, up or down. In, Ga and Zn count as bonded to O within 2.65, 2.35 and 2.5 Å, and to H within 2.45, 2.2 and 2.25, and H to O within 1.3.", "film's_making": "The film is modelled by 8 cubic, periodic and stoichiometric cells of 174 atoms, with no surface and no hydrogen of their own. A learned potential cooled each from a melt, at 10 K/ps from 1,900 to 700 K, at no pressure. r²SCAN relaxed the cells to zero pressure, though a cube keeps a shear stress of about 1 GPa, and aged them: it put a vacancy (neutral, and +2) or a proton at each O, or a hydride beside each metal atom, relaxed, undid that and relaxed again, and kept any form that was over 0.04 eV lower with no O–O or metal–metal bond. A wider search can still find lower ones. A sputtered or ALD film isn't made so, and its structure may differ.", "known_errors": "Against PySCF's r²SCAN with all electrons in 11 small molecules, the gradients at In, Ga and Zn were on average 10 to 12% too small with the usual potentials, and 2 to 4% with semicore ones, which free the next s and p shells. With either they were about 4% too small at O, and 3% too large at H. In four cells of amorphous InGaZnO₄, semicore potentials raised In's by 10%, Ga's by 9% and Zn's by 4%. No value here is corrected for that. In five defects' cells with the usual potentials, a cutoff of 600 eV or four k-points moved an element's in r²SCAN by under 1% on average. No larger cell was tried, and no second code has repeated a film.", "lab_check": "Against seven measured couplings of Zn, Ga and O in crystalline oxides and hydroxides, r²SCAN's median miss was 20%, which misses our bar of 15%, LAK's 20% and HSE06's 18%. r²SCAN's were 20 to 26% too small at three Ga, 43% at the one Zn, and up to 17% too large at three O. With semicore potentials, which we tried afterwards, its median miss was 18%. We found none at In or H, or in a film.", "series": "Quadrupole couplings: added H atoms in amorphous In–Ga–Zn oxide (In:Ga:Zn = 3:2:1)", "cell": {"name": "cell 2, site 170", "atoms_with_no_defect": "In36 Ga24 Zn12 O102", "side_Å": 13.08, "film's_density_g/cm³": 6.15}, "charge": "−1", "hydrogen_is": "a hydroxyl", "atoms_within_4_Å_of_the_defect_or_described_below,_by_their_numbers_in_this_cell,_xyz_in_Å": "H 174: 0.00 0.00 0.00; O 132: 0.29 0.83 0.42; O 105: -1.37 -0.94 -1.17; Ga 55: 2.15 0.83 0.72; O 80: 2.07 -1.20 0.79; In 33: -1.14 0.82 2.37; In 8: -1.43 0.95 -2.31; O 97: -2.48 -0.55 1.55; In 34: 0.02 -2.19 -2.13; O 168: 0.39 -0.43 3.02; Ga 39: -2.96 -0.88 -0.20; In 28: 0.72 -2.26 2.02; O 93: 1.74 -1.15 -2.45; O 170: -1.07 -3.00 1.33; O 125: 3.27 0.95 -0.81; O 116: -1.38 2.77 1.75; O 173: 0.46 1.66 -3.14; In 23: -2.38 2.68 -0.16; O 79: 2.08 2.85 1.02; In 10: 2.40 0.90 -2.88; O 160: 0.62 -3.82 -0.91; Zn 65: 0.29 3.62 1.66", "about_this_form": ["A wider search in r²SCAN has since found a lower form at this site and charge.", "Its H is bonded as at charge +1, and metals nearby trap the two further electrons. Except in Ga-rich films with no In, such forms nearly always lie over their site's form at +1 in HSE06, even with the Fermi level at the conduction edge.", "The film doesn't go back once this defect is undone, so its changes include a lasting rearrangement."], "nuclei": [{"nucleus": "²H of atom 174", "is": "a hydroxyl's H", "neighbours_(and_how_many_O_each_metal_has)": "nearest O at 0.972 and 2.04 Å; its O has Ga at 1.88 Å (5 O), In at 2.42 Å (5 O)", "C_Q_MHz": {"r²SCAN": 0.277, "LAK": 0.276, "HSE06": 0.278}, "η": {"r²SCAN": 0.04, "LAK": 0.03, "HSE06": 0.04}}, {"nucleus": "¹⁷O of atom 132", "is": "a hydroxyl's O", "neighbours_(and_how_many_O_each_metal_has)": "Ga at 1.88 Å (5 O), In at 2.42 Å (5 O); H at 0.972 Å", "from_the_defect_Å": 0.97, "in_the_perfect_film": "In at 2.06 Å (5 O), In at 2.07 Å (5 O), In at 2.11 Å (5 O)", "moved_from_there_Å": 2.67, "in_the_perfect_film_in_r²SCAN": {"C_Q_MHz": 5.02, "η": 0.46}, "C_Q_MHz": {"r²SCAN": -6.38, "LAK": -6.58, "HSE06": -6.44}, "η": {"r²SCAN": 0.8, "LAK": 0.73, "HSE06": 0.81}}, {"nucleus": "¹¹⁵In of atom 8", "is": "a metal with a share of the trapped electrons", "neighbours": "O at 2.16, 2.18, 2.21 and 2.37 Å; nearest metal In at 2.92 Å", "from_the_defect_Å": 2.87, "in_the_perfect_film": "O at 2.06, 2.07, 2.10, 2.19 and 2.30 Å; nearest metal Ga at 3.16 Å", "moved_from_there_Å": 0.36, "s_electrons_gained_in_r²SCAN": 0.12, "in_the_perfect_film_in_r²SCAN": {"C_Q_MHz": 344, "η": 0.12}, "C_Q_MHz": {"r²SCAN": 188, "LAK": 191, "HSE06": 200}, "η": {"r²SCAN": 0.77, "LAK": 0.87, "HSE06": 0.8}}, {"nucleus": "¹¹⁵In of atom 23", "is": "a metal with a share of the trapped electrons", "neighbours": "O at 2.09, 2.12, 2.15 and 2.50 Å; nearest metal In at 2.92 Å", "from_the_defect_Å": 3.59, "in_the_perfect_film": "O at 2.03, 2.04, 2.07, 2.16 and 2.44 Å; nearest metal Ga at 3.27 Å", "moved_from_there_Å": 0.71, "s_electrons_gained_in_r²SCAN": 0.09, "in_the_perfect_film_in_r²SCAN": {"C_Q_MHz": -270, "η": 0.19}, "C_Q_MHz": {"r²SCAN": 176, "LAK": 183, "HSE06": 187}, "η": {"r²SCAN": 0.56, "LAK": 0.71, "HSE06": 0.61}}], "other_atoms_within_4_Å": {"columns": "the atom (and its neighbours), its distance from the defect in Å, C_Q in MHz in the perfect film in r²SCAN, the same here in r²SCAN, LAK and HSE06, and η here in r²SCAN", "rows": ["O 105 (In2Ga) 2.04 5.54 5.04 4.70 5.22 0.75", "Ga 55 (5 O, was 4 O) 2.41 -20.9 -10.3 -10.2 -10.6 0.22", "O 80 (InGa2) 2.52 4.70 4.87 4.54 5.07 0.44", "In 33 (5 O, was 4 O) 2.76 241 209 207 221 0.96", "O 97 (In2Ga) 2.98 6.45 5.98 5.69 6.19 0.33", "In 34 (5 O) 3.06 -162 -187 -184 -194 0.54", "O 168 (In3) 3.07 6.16 6.00 5.59 6.21 0.29", "Ga 39 (4 O) 3.10 23.6 24.4 24.3 25.0 0.47", "In 28 (5 O) 3.11 -194 -146 -143 -152 0.79", "O 93 (In2Ga) 3.21 5.45 5.56 5.19 5.77 0.28", "O 170 (In2Ga) 3.45 5.12 4.99 4.62 5.25 0.51", "O 125 (InGa2Zn) 3.50 -1.84 -2.40 -2.29 -2.51 0.50", "O 116 (In2Zn) 3.55 3.13 3.82 3.58 4.01 0.09", "O 173 (In4) 3.59 -2.23 4.54 4.21 4.79 0.32", "O 79 (In2GaZn, was InGaZn) 3.67 4.70 2.46 2.35 2.59 0.46", "In 10 (6 O) 3.85 157 189 187 200 0.61", "O 160 (InGa2) 3.98 6.30 6.18 5.83 6.38 0.36", "Zn 65 (4 O) 3.99 21.2 25.5 25.9 26.1 0.65"]}, "run_times": ["r²SCAN ground state, with core levels and field gradients, in VASP, 2 runs (174 to 175 atoms): 659 to 671 s each on 16 vCPUs (AMD EPYC, Intel Xeon).", "LAK ground state, with core levels and field gradients, in VASP (175 atoms): 785 s on 16 vCPUs (Intel Xeon).", "HSE06 ground state, with core levels and field gradients, in VASP (175 atoms): 3,143 s on 16 vCPUs (Intel Xeon)."]}